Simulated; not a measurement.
{"formula": "La7Ru3", "space_group": "Pnma", "property": "relaxed structure and formation energy", "method": {"name": "r²SCAN", "program": "dft", "known_error": "On alloys and other crystals with few anions or none in our tests, it missed measured formation enthalpies by 0.05 eV per atom and volumes by 1.5% on average. Its competing phases and elements may have used any of our builds. Put on one zero, their energies agreed within 0.13 meV per atom in nine of ten, but about one magnetic run in fifty ended in another state."}, "notes": ["The hull is built from a list of measured and predicted phases of these elements, in the same method. Most of those were relaxed by a learned potential and then loosely by DFT, which in a few left the potential's cell as it was.", "In our tests the cohesive energies of 22 transition metals missed by 0.4 eV per atom on average, and a compound carries its elements' errors in proportion.", "The states at the Fermi level are averaged over about 0.1 eV.", "A label such as La1 counts that element's sites, in the structure's order.", "The formation energy is relative to double hcp La and hcp Ru."], "caution": "Some of these results are doubtful; see the notes after them.", "values": {"formation_energy_eV_per_atom": -0.297, "energy_above_hull_meV_per_atom": 3, "cohesive_energy_eV_per_atom": 4.94, "band_gap_eV": 0.0, "states_at_fermi_level_per_eV_per_atom": 0.83, "unenhanced_sommerfeld_coefficient_mJ_per_K2_per_mol_of_atoms": 1.94, "density_g_per_cm3": 7.11, "volume_Å3_per_atom": 29.8, "magnetic_order": "none", "dimensions_of_bonding": 3, "is_polar": false, "nearest_neighbours_Å": {"La–Ru": 2.53}, "neighbours": {"La1": "2 Ru at 2.53 and 3.01 Å (142° apart) and 10 La at 3.69 to 4.03 Å [2 more Ru at 3.86 Å]", "La2": "3 Ru (1 at 2.56, 1 at 2.99 and 1 at 3.47 Å, the nearest two 140° apart) and 10 La at 3.60 to 4.09 Å", "La3": "3 Ru (1 at 2.85, 1 at 3.13 and 1 at 3.21 Å) and 9 La at 3.62 to 3.97 Å", "La4": "4 Ru at 3.04 to 3.18 Å and 8 La at 3.60 to 3.91 Å", "Ru1": "8 La (1 at 2.53, 5 at 3.01 to 3.08 and 2 at 3.47 Å)", "Ru2": "7 La at 2.56 to 3.21 Å"}, "lowest_mixture_of_other_formulas": [{"formula": "La2Ru", "space_group": "Pnma", "share_of_atoms": 0.75, "formation_energy_eV_per_atom": -0.319, "structure_is_from": "OQMD"}, {"formula": "La4Ru", "space_group": "I4_1/amd", "share_of_atoms": 0.25, "formation_energy_eV_per_atom": -0.244, "structure_is_from": "Alexandria"}], "energy_above_that_mixture_meV_per_atom": 3}, "structure": {"cell": {"a": 7.28, "b": 23.888, "c": 6.854}, "sites": [["La", "4c", 0.1624, 0.25, 0.1318], ["La", "8d", 0.0835, 0.6138, 0.6398], ["La", "8d", 0.1703, 0.5239, 0.1783], ["La", "8d", 0.2133, 0.6747, 0.1803], ["Ru", "4c", -0.0232, 0.25, 0.525], ["Ru", "8d", 0.1054, 0.0958, 0.9772]], "relaxed_in": "r²SCAN", "before_relaxation": {"source": "a calculated one from the Materials Project", "space_group": "Pnma", "cell": {"a": 7.414, "b": 23.776, "c": 6.76}, "sites": [["La", "4c", 0.1828, 0.25, 0.1428], ["La", "8d", 0.0504, 0.6147, 0.6491], ["La", "8d", 0.1699, 0.5239, 0.1806], ["La", "8d", 0.1808, 0.6747, 0.1821], ["Ru", "4c", 0.0192, 0.25, 0.5287], ["Ru", "8d", 0.1205, 0.095, 0.9714]]}}, "notes_on_the_results": {"notes": ["DFT reaches this structure both by itself and after a learned potential has taken the relaxation's first steps. No distortion of lower symmetry was looked for, except any that an order of spins or orbitals brings, so the crystal may be unstable against one.", "Learned potentials relaxed some other structures of this formula and put them higher, and DFT didn't calculate them, so one may still be lower. The nearest is in space group P6_3mc, and is estimated to lie about 20 meV per atom higher.", "The relaxed crystal is itself among the listed phases, one from the Materials Project, and the Materials Project or the COD lists a sample in its space group.", "No lower state came from starting with parallel or opposed spins."]}, "run_times": {"relaxation_and_ground_state": ["The learned potential PET-MAD, first guess at the structure, which DFT may not use (40 atoms): 16 s on 4 vCPUs (AMD EPYC).", "r²SCAN single point, 28 runs: from 22 s (40 atoms, 32 k-points, light settings) to 8.5 min (80 atoms, 24 k-points, spin-polarised, light settings) on 16 vCPUs (AMD EPYC), summing to 44 min.", "r²SCAN relaxation, 2 runs (40 atoms): 29 s (12 k-points, 7 steps) and 2.2 min (40 k-points, 9 steps) on 16 vCPUs (AMD EPYC).", "r²SCAN single point with band energies (40 atoms, 36 k-points, bands at 58 k-points): 2.4 min on 16 vCPUs (AMD EPYC).", "Together these used 13 vCPU-hours."]}}